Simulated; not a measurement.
{"material": "amorphous Ba₀.₅Si₀.₅O₁.₂₉N₀.₁₄ on GaN", "family": "amorphous insulators on GaN and silicon carbide", "design": {"channel": "GaN", "host": "Ba", "guest": "Si", "share": 0.5, "nitrogen": 0.1}, "what": "one periodic stack of amorphous Ba₀.₅Si₀.₅O₁.₂₉N₀.₁₄ and GaN(0001), with two interfaces", "formula": "Ba23Ga120H18N128O66Si23", "method": "Quenched from the melt with the learned potential PET-MAD, and partly relaxed in r²SCAN with the channel's inner planes held. The barriers use this stack's line-up, HSE06 edges for the channel, and dielectric-dependent PBE0 edges for the vibrating glass. The channel is two mirrored halves, whose backs are capped with hydrogen and face each other across a gap.", "check_against_measurements": {"summary": "Barriers for holes were compared with 18 photoemission values from three groups, mostly of simple oxides on GaN. A change of insulator within one group's values was 0.63 eV off, against 1.03 eV for predicting no change, but among the metal oxides alone it was hardly better than predicting no change. Barriers for electrons failed the same check (1.6 eV off, no better than no change), and oxynitrides, the interface's own dipole and the other properties are unchecked.", "properties": {"barrier for holes": {"bar": "missed, with an error in a change of 0.63 eV, where 0.5 was allowed and predicting no change gives 1.03", "least_change_taken_as_resolved": "0.65 eV"}}, "failed": {"barrier for electrons": "an error in a change of 1.63 eV, against a bar of 0.50 and 1.60 for predicting no change"}}, "known_limit": "Against 12 measured cases on GaN and SiC, ten of this method's conduction edges were within about 0.8 eV, as often high as low. MgO's was about 3 eV too low, and that of an oxide of Al and Ti 1.5 eV too high. So a change in the barrier for electrons between insulators was no better than predicting none.", "caveats": ["By our own rule, a cell is partly crystallised if its cations' strongest Bragg peak is over half a perfect crystal's. Glassy ones have 0.15 to 0.4 of it, and some lie between.", "The hybrid's gaps of these glasses can miss those of real films by about 2 eV either way. Silica's is 9.9 eV against a measured 8.9 (Afanas'ev and Stesmans, 2000), and MgO's barriers on GaN are 2.3 eV for holes and 0.1 for electrons, against a measured 1.2 and 2.8 (Supardan and colleagues, 2019)."], "against_photoemission": "This very pair wasn't compared. In the check's SiO₂ on GaN, the barrier for holes is within 0.1 eV of the median of 2 series of measurements (whose values span 1.2 eV). Nitrogen moves the valence edge, and this design may miss by another amount.", "quench_ps": 13.8, "partly_crystallised": false, "strongest_bragg_peak_of_the_cations": 0.187, "barriers_ev": {"electrons": 2.135, "holes": 0.66}, "r2scan_gap_at_one_k_point_ev": 1.26, "largest_force_left_ev_angstrom": 0.152, "structure_from_learned_potential": {"lattice_angstrom": [[9.567, 5.524, 0.0], [-9.567, 5.524, 0.0], [0.0, 0.0, 50.693]], "sites_fractional": [["Ga", 0.0003, 0.5064, 0.5534], ["Ga", 0.1677, 0.8368, 0.552], ["Ga", 0.9693, 0.9836, 0.5543], ["Ga", 0.1634, 0.3318, 0.5425], ["Ga", 0.3357, 0.6658, 0.5562], ["Ga", 0.3317, 0.1664, 0.553], ["Ga", 0.4971, 0.4942, 0.5565], ["Ga", 0.6833, 0.8372, 0.5533], ["Ga", 0.5035, 0.003, 0.5524], ["Ga", 0.6723, 0.3377, 0.5546], ["Ga", 0.8289, 0.6839, 0.5605], ["Ga", 0.8461, 0.1716, 0.5541], ["N", 0.1713, 0.6701, 0.5418], ["N", 0.3354, 0.0022, 0.5398], ["N", 0.1571, 0.1584, 0.5426], ["N", 0.334, 0.4991, 0.5407], ["N", 0.5057, 0.8334, 0.5432], ["N", 0.5003, 0.33, 0.5419], ["N", 0.6578, 0.6567, 0.5413], ["N", 0.8297, 0.0084, 0.5372], ["N", 0.6738, 0.1708, 0.5423], ["N", 0.8336, 0.5078, 0.5421], ["N", 0.0004, 0.8333, 0.5415], ["N", 0.0013, 0.3423, 0.5392], ["Ga", 0.1674, 0.6667, 0.5028], ["Ga", 0.3336, 0.9998, 0.5017], ["Ga", 0.165, 0.1612, 0.5018], ["Ga", 0.3382, 0.5042, 0.5017], ["Ga", 0.5019, 0.8333, 0.5033], ["Ga", 0.5013, 0.3341, 0.503], ["Ga", 0.6668, 0.6648, 0.5033], ["Ga", 0.8328, 0.0008, 0.5007], ["Ga", 0.6683, 0.1678, 0.503], ["Ga", 0.8328, 0.5025, 0.5037], ["Ga", 0.9982, 0.8313, 0.503], ["Ga", 0.9961, 0.3341, 0.5008], ["N", 0.0, 0.5, 0.4896], ["N", 0.1667, 0.8333, 0.4896], ["N", 0.0, 0.0, 0.4896], ["N", 0.1667, 0.3333, 0.4896], ["N", 0.3333, 0.6667, 0.4896], ["N", 0.3333, 0.1667, 0.4896], ["N", 0.5, 0.5, 0.4896], ["N", 0.6667, 0.8333, 0.4896], ["N", 0.5, 0.0, 0.4896], ["N", 0.6667, 0.3333, 0.4896], ["N", 0.8333, 0.6667, 0.4896], ["N", 0.8333, 0.1667, 0.4896], ["Ga", 0.0, 0.5, 0.451], ["Ga", 0.1667, 0.8333, 0.451], ["Ga", 0.0, 0.0, 0.451], ["Ga", 0.1667, 0.3333, 0.451], ["Ga", 0.3333, 0.6667, 0.451], ["Ga", 0.3333, 0.1667, 0.451], ["Ga", 0.5, 0.5, 0.451], ["Ga", 0.6667, 0.8333, 0.451], ["Ga", 0.5, 0.0, 0.451], ["Ga", 0.6667, 0.3333, 0.451], ["Ga", 0.8333, 0.6667, 0.451], ["Ga", 0.8333, 0.1667, 0.451], ["N", 0.1667, 0.6667, 0.4384], ["N", 0.3333, 1.0, 0.4384], ["N", 0.1667, 0.1667, 0.4384], ["N", 0.3333, 0.5, 0.4384], ["N", 0.5, 0.8333, 0.4384], ["N", 0.5, 0.3333, 0.4384], ["N", 0.6667, 0.6667, 0.4384], ["N", 0.8333, 1.0, 0.4384], ["N", 0.6667, 0.1667, 0.4384], ["N", 0.8333, 0.5, 0.4384], ["N", 0.0, 0.8333, 0.4384], ["N", 1.0, 0.3333, 0.4384], ["Ga", 0.1667, 0.6667, 0.3998], ["Ga", 0.3333, 1.0, 0.3998], ["Ga", 0.1667, 0.1667, 0.3998], ["Ga", 0.3333, 0.5, 0.3998], ["Ga", 0.5, 0.8333, 0.3998], ["Ga", 0.5, 0.3333, 0.3998], ["Ga", 0.6667, 0.6667, 0.3998], ["Ga", 0.8333, 1.0, 0.3998], ["Ga", 0.6667, 0.1667, 0.3998], ["Ga", 0.8333, 0.5, 0.3998], ["Ga", 0.0, 0.8333, 0.3998], ["Ga", 1.0, 0.3333, 0.3998], ["N", 0.0, 0.5, 0.3872], ["N", 0.1667, 0.8333, 0.3872], ["N", 0.0, 0.0, 0.3872], ["N", 0.1667, 0.3333, 0.3872], ["N", 0.3333, 0.6667, 0.3872], ["N", 0.3333, 0.1667, 0.3872], ["N", 0.5, 0.5, 0.3872], ["N", 0.6667, 0.8333, 0.3872], ["N", 0.5, 0.0, 0.3872], ["N", 0.6667, 0.3333, 0.3872], ["N", 0.8333, 0.6667, 0.3872], ["N", 0.8333, 0.1667, 0.3872], ["Ga", 0.0, 0.5, 0.3485], ["Ga", 0.1667, 0.8333, 0.3485], ["Ga", 0.0, 0.0, 0.3485], ["Ga", 0.1667, 0.3333, 0.3485], ["Ga", 0.3333, 0.6667, 0.3485], ["Ga", 0.3333, 0.1667, 0.3485], ["Ga", 0.5, 0.5, 0.3485], ["Ga", 0.6667, 0.8333, 0.3485], ["Ga", 0.5, 0.0, 0.3485], ["Ga", 0.6667, 0.3333, 0.3485], ["Ga", 0.8333, 0.6667, 0.3485], ["Ga", 0.8333, 0.1667, 0.3485], ["N", 0.1667, 0.6667, 0.3359], ["N", 0.3333, 1.0, 0.3359], ["N", 0.1667, 0.1667, 0.3359], ["N", 0.3333, 0.5, 0.3359], ["N", 0.5, 0.8333, 0.3359], ["N", 0.5, 0.3333, 0.3359], ["N", 0.6667, 0.6667, 0.3359], ["N", 0.8333, 1.0, 0.3359], ["N", 0.6667, 0.1667, 0.3359], ["N", 0.8333, 0.5, 0.3359], ["N", 0.0, 0.8333, 0.3359], ["N", 1.0, 0.3333, 0.3359], ["H", 0.3333, 1.0, 0.3158], ["H", 0.1667, 0.1667, 0.3158], ["H", 0.3333, 0.5, 0.3158], ["H", 0.5, 0.8333, 0.3158], ["H", 0.6667, 0.6667, 0.3158], ["H", 0.6667, 0.1667, 0.3158], ["H", 0.8333, 0.5, 0.3158], ["H", 0.0, 0.8333, 0.3158], ["H", 1.0, 0.3333, 0.3158], ["Ga", 0.0089, 0.5106, 0.9986], ["Ga", 0.1763, 0.842, 0.0014], ["Ga", 0.9825, 0.9819, 0.0041], ["Ga", 0.1669, 0.3414, 0.0005], ["Ga", 0.3431, 0.6729, 0.0005], ["Ga", 0.336, 0.1693, 0.0004], ["Ga", 0.4967, 0.4959, 0.0008], ["Ga", 0.6875, 0.8372, 0.0017], ["Ga", 0.5052, 0.0061, 0.0011], ["Ga", 0.6745, 0.3395, 0.9969], ["Ga", 0.8349, 0.6843, 0.001], ["Ga", 0.8385, 0.1684, 0.9983], ["N", 0.1756, 0.6747, 0.0127], ["N", 0.3396, 0.0064, 0.0143], ["N", 0.1595, 0.1631, 0.01], ["N", 0.3348, 0.5013, 0.0135], ["N", 0.5138, 0.8393, 0.0111], ["N", 0.5044, 0.3333, 0.0129], ["N", 0.6598, 0.6599, 0.014], ["N", 0.8348, 0.0082, 0.0158], ["N", 0.674, 0.1743, 0.0114], ["N", 0.8393, 0.5116, 0.0097], ["N", 0.009, 0.8327, 0.0149], ["N", 0.9994, 0.3394, 0.0122], ["Ga", 0.1674, 0.6673, 0.0511], ["Ga", 0.3341, 0.0009, 0.0519], ["Ga", 0.1664, 0.1668, 0.0507], ["Ga", 0.3339, 0.5003, 0.0516], ["Ga", 0.5019, 0.8342, 0.0508], ["Ga", 0.5014, 0.3333, 0.051], ["Ga", 0.6653, 0.6652, 0.052], ["Ga", 0.8328, 0.0016, 0.0529], ["Ga", 0.6684, 0.1686, 0.0504], ["Ga", 0.834, 0.501, 0.05], ["Ga", 0.0014, 0.8325, 0.0527], ["Ga", 0.9992, 0.3337, 0.0507], ["N", 0.0, 0.5, 0.0639], ["N", 0.1667, 0.8333, 0.0639], ["N", 0.0, 0.0, 0.0639], ["N", 0.1667, 0.3333, 0.0639], ["N", 0.3333, 0.6667, 0.0639], ["N", 0.3333, 0.1667, 0.0639], ["N", 0.5, 0.5, 0.0639], ["N", 0.6667, 0.8333, 0.0639], ["N", 0.5, 0.0, 0.0639], ["N", 0.6667, 0.3333, 0.0639], ["N", 0.8333, 0.6667, 0.0639], ["N", 0.8333, 0.1667, 0.0639], ["Ga", 0.0, 0.5, 0.1025], ["Ga", 0.1667, 0.8333, 0.1025], ["Ga", 0.0, 0.0, 0.1025], ["Ga", 0.1667, 0.3333, 0.1025], ["Ga", 0.3333, 0.6667, 0.1025], ["Ga", 0.3333, 0.1667, 0.1025], ["Ga", 0.5, 0.5, 0.1025], ["Ga", 0.6667, 0.8333, 0.1025], ["Ga", 0.5, 0.0, 0.1025], ["Ga", 0.6667, 0.3333, 0.1025], ["Ga", 0.8333, 0.6667, 0.1025], ["Ga", 0.8333, 0.1667, 0.1025], ["N", 0.1667, 0.6667, 0.1151], ["N", 0.3333, 1.0, 0.1151], ["N", 0.1667, 0.1667, 0.1151], ["N", 0.3333, 0.5, 0.1151], ["N", 0.5, 0.8333, 0.1151], ["N", 0.5, 0.3333, 0.1151], ["N", 0.6667, 0.6667, 0.1151], ["N", 0.8333, 1.0, 0.1151], ["N", 0.6667, 0.1667, 0.1151], ["N", 0.8333, 0.5, 0.1151], ["N", 0.0, 0.8333, 0.1151], ["N", 1.0, 0.3333, 0.1151], ["Ga", 0.1667, 0.6667, 0.1537], ["Ga", 0.3333, 1.0, 0.1537], ["Ga", 0.1667, 0.1667, 0.1537], ["Ga", 0.3333, 0.5, 0.1537], ["Ga", 0.5, 0.8333, 0.1537], ["Ga", 0.5, 0.3333, 0.1537], ["Ga", 0.6667, 0.6667, 0.1537], ["Ga", 0.8333, 1.0, 0.1537], ["Ga", 0.6667, 0.1667, 0.1537], ["Ga", 0.8333, 0.5, 0.1537], ["Ga", 0.0, 0.8333, 0.1537], ["Ga", 1.0, 0.3333, 0.1537], ["N", 0.0, 0.5, 0.1663], ["N", 0.1667, 0.8333, 0.1663], ["N", 0.0, 0.0, 0.1663], ["N", 0.1667, 0.3333, 0.1663], ["N", 0.3333, 0.6667, 0.1663], ["N", 0.3333, 0.1667, 0.1663], ["N", 0.5, 0.5, 0.1663], ["N", 0.6667, 0.8333, 0.1663], ["N", 0.5, 0.0, 0.1663], ["N", 0.6667, 0.3333, 0.1663], ["N", 0.8333, 0.6667, 0.1663], ["N", 0.8333, 0.1667, 0.1663], ["Ga", 0.0, 0.5, 0.2049], ["Ga", 0.1667, 0.8333, 0.2049], ["Ga", 0.0, 0.0, 0.2049], ["Ga", 0.1667, 0.3333, 0.2049], ["Ga", 0.3333, 0.6667, 0.2049], ["Ga", 0.3333, 0.1667, 0.2049], ["Ga", 0.5, 0.5, 0.2049], ["Ga", 0.6667, 0.8333, 0.2049], ["Ga", 0.5, 0.0, 0.2049], ["Ga", 0.6667, 0.3333, 0.2049], ["Ga", 0.8333, 0.6667, 0.2049], ["Ga", 0.8333, 0.1667, 0.2049], ["N", 0.1667, 0.6667, 0.2176], ["N", 0.3333, 1.0, 0.2176], ["N", 0.1667, 0.1667, 0.2176], ["N", 0.3333, 0.5, 0.2176], ["N", 0.5, 0.8333, 0.2176], ["N", 0.5, 0.3333, 0.2176], ["N", 0.6667, 0.6667, 0.2176], ["N", 0.8333, 1.0, 0.2176], ["N", 0.6667, 0.1667, 0.2176], ["N", 0.8333, 0.5, 0.2176], ["N", 0.0, 0.8333, 0.2176], ["N", 1.0, 0.3333, 0.2176], ["H", 0.3333, 1.0, 0.2377], ["H", 0.1667, 0.1667, 0.2377], ["H", 0.3333, 0.5, 0.2377], ["H", 0.5, 0.8333, 0.2377], ["H", 0.6667, 0.6667, 0.2377], ["H", 0.6667, 0.1667, 0.2377], ["H", 0.8333, 0.5, 0.2377], ["H", 0.0, 0.8333, 0.2377], ["H", 1.0, 0.3333, 0.2377], ["Si", 0.7959, 0.298, 0.7593], ["Ba", 0.0712, 0.1199, 0.9467], ["O", 0.348, 0.0118, 0.7633], ["O", 0.1923, 0.8699, 0.5891], ["N", 0.8197, 0.8516, 0.5799], ["O", 0.8046, 0.207, 0.7357], ["Si", 0.6269, 0.435, 0.7669], ["O", 0.1988, 0.5332, 0.9214], ["O", 0.0168, 0.73, 0.749], ["O", 0.2688, 0.9133, 0.8525], ["O", 0.6764, 0.3393, 0.7498], ["N", 0.6544, 0.3429, 0.9597], ["Si", 0.1477, 0.2602, 0.8689], ["Ba", 0.4758, 0.5216, 0.8432], ["Si", 0.1728, 0.7449, 0.8517], ["N", 0.1823, 0.6615, 0.8795], ["O", 0.9698, 0.937, 0.8633], ["O", 0.8155, 0.5354, 0.9177], ["Ba", 0.9199, 0.4178, 0.8738], ["Ba", 0.563, 0.6629, 0.716], ["O", 0.2834, 0.2528, 0.8591], ["Ba", 0.4956, 0.3195, 0.6291], ["N", 0.8757, 0.8214, 0.8168], ["Si", 0.2675, 0.5818, 0.8911], ["O", 0.133, 0.6255, 0.7023], ["O", 0.7928, 0.9872, 0.8909], ["Ba", 0.9734, 0.898, 0.619], ["Si", 0.2213, 0.0397, 0.7591], ["Ba", 0.1944, 0.6478, 0.7542], ["N", 0.3197, 0.8579, 0.6766], ["Si", 0.8135, 0.97, 0.6755], ["O", 0.3379, 0.3983, 0.8039], ["Ba", 0.5402, 0.0483, 0.7184], ["O", 0.3938, 0.772, 0.7215], ["O", 0.7432, 0.6799, 0.8622], ["O", 0.867, 0.8565, 0.762], ["O", 0.8402, 0.3822, 0.8269], ["O", 0.2588, 0.1988, 0.7695], ["O", 0.7239, 0.2065, 0.7875], ["Si", 0.4338, 0.9678, 0.6539], ["O", 0.5792, 0.1778, 0.8334], ["N", 0.4925, 0.4484, 0.7572], ["O", 0.5339, 0.3633, 0.9206], ["O", 0.9136, 0.1758, 0.5871], ["Ba", 0.1784, 0.3505, 0.6042], ["O", 0.1143, 0.1536, 0.6396], ["O", 0.7098, 0.9365, 0.6995], ["O", 0.3345, 0.6556, 0.9647], ["O", 0.8377, 0.8358, 0.9785], ["O", 0.3455, 0.6085, 0.682], ["Ba", 0.0257, 0.1677, 0.7347], ["Ba", 0.0747, 0.3545, 0.8045], ["O", 0.1729, 0.6645, 0.8248], ["Ba", 0.3266, 0.1061, 0.8154], ["O", 0.9897, 0.4909, 0.5904], ["O", 0.6293, 0.3808, 0.7985], ["Ba", 0.9343, 0.3982, 0.6802], ["Ba", 0.6661, 0.672, 0.9113], ["Si", 0.8931, 0.7828, 0.8481], ["O", 0.2013, 0.4232, 0.8772], ["O", 0.9452, 0.8974, 0.9156], ["Si", 0.9467, 0.9283, 0.7904], ["Si", 0.2597, 0.4543, 0.6663], ["O", 0.3849, 0.4511, 0.6501], ["Ba", 0.6617, 0.0392, 0.9299], ["O", 0.0553, 0.5345, 0.9628], ["Si", 0.3357, 0.0087, 0.5989], ["N", 0.149, 0.3144, 0.6857], ["Ba", 0.1911, 0.6883, 0.6238], ["Ba", 0.788, 0.0177, 0.8347], ["O", 0.1733, 0.3751, 0.964], ["Ba", 0.4253, 0.133, 0.8807], ["Si", 0.6989, 0.3813, 0.9266], ["O", 0.8489, 0.4586, 0.6354], ["O", 0.8458, 0.1237, 0.9642], ["Si", 0.8483, 0.4817, 0.6038], ["O", 0.8512, 0.627, 0.5961], ["O", 0.3243, 0.1454, 0.5904], ["O", 0.8834, 0.1382, 0.663], ["O", 0.9468, 0.0743, 0.7936], ["O", 0.1882, 0.8965, 0.9659], ["O", 0.4914, 0.4703, 0.9645], ["O", 0.1533, 0.0229, 0.7308], ["Ba", 0.0698, 0.8366, 0.6979], ["O", 0.9448, 0.4271, 0.7682], ["O", 0.3342, 0.0027, 0.6314], ["Si", 0.868, 0.7223, 0.7471], ["O", 0.2232, 0.4143, 0.7597], ["O", 0.1516, 0.469, 0.6459], ["O", 0.7627, 0.5923, 0.7665], ["O", 0.7042, 0.3455, 0.5918], ["O", 0.55, 0.1219, 0.6643], ["O", 0.9827, 0.0211, 0.685], ["Si", 0.3359, 0.3739, 0.7717], ["Si", 0.6915, 0.284, 0.8125], ["N", 0.3538, 0.1772, 0.9621], ["O", 0.0757, 0.1529, 0.895], ["Si", 0.3402, 0.0173, 0.9531], ["O", 0.3264, 0.6402, 0.5916], ["O", 0.4682, 0.9999, 0.9654], ["O", 0.9978, 0.714, 0.8532], ["O", 0.7733, 0.8595, 0.652], ["O", 0.3353, 0.9934, 0.922], ["O", 0.4798, 0.0205, 0.5885], ["Si", 0.9391, 0.9883, 0.8913], ["Ba", 0.7241, 0.128, 0.6194], ["O", 0.4748, 0.4692, 0.592], ["Si", 0.4959, 0.3352, 0.953], ["Si", 0.0553, 0.1719, 0.6671], ["Ba", 0.5516, 0.6997, 0.62], ["O", 0.4975, 0.8912, 0.6361], ["O", 0.8125, 0.7073, 0.7176], ["Si", 0.2988, 0.7201, 0.6944], ["Si", 0.1926, 0.5241, 0.9532], ["Ba", 0.0764, 0.7423, 0.921], ["O", 0.4345, 0.6472, 0.8894], ["Ba", 0.9506, 0.6247, 0.8011], ["O", 0.1068, 0.9534, 0.7845], ["O", 0.0166, 0.225, 0.8499], ["O", 0.7044, 0.2642, 0.9083]]}, "structure_after_r2scan": {"lattice_angstrom": [[9.567, 5.524, 0.0], [-9.567, 5.524, 0.0], [0.0, 0.0, 50.693]], "sites_fractional": [["Ga", 0.9963, 0.5032, 0.5532], ["Ga", 0.1643, 0.8332, 0.5515], ["Ga", 0.9688, 0.9818, 0.5546], ["Ga", 0.1627, 0.3316, 0.5427], ["Ga", 0.3315, 0.6617, 0.5561], ["Ga", 0.329, 0.1636, 0.5529], ["Ga", 0.4949, 0.4915, 0.5564], ["Ga", 0.6822, 0.8355, 0.5537], ["Ga", 0.4993, 0.0005, 0.5524], ["Ga", 0.6687, 0.3345, 0.5539], ["Ga", 0.8268, 0.6815, 0.5599], ["Ga", 0.8413, 0.1684, 0.5537], ["N", 0.1678, 0.6667, 0.5415], ["N", 0.3321, 0.9996, 0.5396], ["N", 0.1557, 0.1575, 0.5424], ["N", 0.3332, 0.4979, 0.5403], ["N", 0.5029, 0.8312, 0.5434], ["N", 0.4972, 0.3272, 0.5416], ["N", 0.6561, 0.6551, 0.5413], ["N", 0.8285, 0.0059, 0.5372], ["N", 0.6697, 0.1673, 0.5418], ["N", 0.8306, 0.5049, 0.5417], ["N", 0.9981, 0.831, 0.541], ["N", 0.9992, 0.3397, 0.5393], ["Ga", 0.1669, 0.6662, 0.5028], ["Ga", 0.3333, 0.9996, 0.5017], ["Ga", 0.1646, 0.161, 0.502], ["Ga", 0.3381, 0.504, 0.5018], ["Ga", 0.5017, 0.833, 0.5036], ["Ga", 0.5008, 0.3338, 0.503], ["Ga", 0.6666, 0.6646, 0.5034], ["Ga", 0.8327, 0.0005, 0.5008], ["Ga", 0.6675, 0.1672, 0.503], ["Ga", 0.8324, 0.5021, 0.5035], ["Ga", 0.9979, 0.8312, 0.5029], ["Ga", 0.996, 0.334, 0.501], ["N", 0.0, 0.5, 0.4896], ["N", 0.1667, 0.8333, 0.4896], ["N", 0.0, 0.0, 0.4896], ["N", 0.1667, 0.3333, 0.4896], ["N", 0.3333, 0.6667, 0.4896], ["N", 0.3333, 0.1667, 0.4896], ["N", 0.5, 0.5, 0.4896], ["N", 0.6667, 0.8333, 0.4896], ["N", 0.5, 0.0, 0.4896], ["N", 0.6667, 0.3333, 0.4896], ["N", 0.8333, 0.6667, 0.4896], ["N", 0.8333, 0.1667, 0.4896], ["Ga", 0.0, 0.5, 0.451], ["Ga", 0.1667, 0.8333, 0.451], ["Ga", 0.0, 0.0, 0.451], ["Ga", 0.1667, 0.3333, 0.451], ["Ga", 0.3333, 0.6667, 0.451], ["Ga", 0.3333, 0.1667, 0.451], ["Ga", 0.5, 0.5, 0.451], ["Ga", 0.6667, 0.8333, 0.451], ["Ga", 0.5, 0.0, 0.451], ["Ga", 0.6667, 0.3333, 0.451], ["Ga", 0.8333, 0.6667, 0.451], ["Ga", 0.8333, 0.1667, 0.451], ["N", 0.1667, 0.6667, 0.4384], ["N", 0.3333, 1.0, 0.4384], ["N", 0.1667, 0.1667, 0.4384], ["N", 0.3333, 0.5, 0.4384], ["N", 0.5, 0.8333, 0.4384], ["N", 0.5, 0.3333, 0.4384], ["N", 0.6667, 0.6667, 0.4384], ["N", 0.8333, 1.0, 0.4384], ["N", 0.6667, 0.1667, 0.4384], ["N", 0.8333, 0.5, 0.4384], ["N", 0.0, 0.8333, 0.4384], ["N", 1.0, 0.3333, 0.4384], ["Ga", 0.1667, 0.6667, 0.3998], ["Ga", 0.3333, 1.0, 0.3998], ["Ga", 0.1667, 0.1667, 0.3998], ["Ga", 0.3333, 0.5, 0.3998], ["Ga", 0.5, 0.8333, 0.3998], ["Ga", 0.5, 0.3333, 0.3998], ["Ga", 0.6667, 0.6667, 0.3998], ["Ga", 0.8333, 1.0, 0.3998], ["Ga", 0.6667, 0.1667, 0.3998], ["Ga", 0.8333, 0.5, 0.3998], ["Ga", 0.0, 0.8333, 0.3998], ["Ga", 1.0, 0.3333, 0.3998], ["N", 0.0, 0.5, 0.3872], ["N", 0.1667, 0.8333, 0.3872], ["N", 0.0, 0.0, 0.3872], ["N", 0.1667, 0.3333, 0.3872], ["N", 0.3333, 0.6667, 0.3872], ["N", 0.3333, 0.1667, 0.3872], ["N", 0.5, 0.5, 0.3872], ["N", 0.6667, 0.8333, 0.3872], ["N", 0.5, 0.0, 0.3872], ["N", 0.6667, 0.3333, 0.3872], ["N", 0.8333, 0.6667, 0.3872], ["N", 0.8333, 0.1667, 0.3872], ["Ga", 0.0, 0.5, 0.3485], ["Ga", 0.1667, 0.8333, 0.3485], ["Ga", 0.0, 0.0, 0.3485], ["Ga", 0.1667, 0.3333, 0.3485], ["Ga", 0.3333, 0.6667, 0.3485], ["Ga", 0.3333, 0.1667, 0.3485], ["Ga", 0.5, 0.5, 0.3485], ["Ga", 0.6667, 0.8333, 0.3485], ["Ga", 0.5, 0.0, 0.3485], ["Ga", 0.6667, 0.3333, 0.3485], ["Ga", 0.8333, 0.6667, 0.3485], ["Ga", 0.8333, 0.1667, 0.3485], ["N", 0.1667, 0.6667, 0.3359], ["N", 0.3333, 1.0, 0.3359], ["N", 0.1667, 0.1667, 0.3359], ["N", 0.3333, 0.5, 0.3359], ["N", 0.5, 0.8333, 0.3359], ["N", 0.5, 0.3333, 0.3359], ["N", 0.6667, 0.6667, 0.3359], ["N", 0.8333, 1.0, 0.3359], ["N", 0.6667, 0.1667, 0.3359], ["N", 0.8333, 0.5, 0.3359], ["N", 0.0, 0.8333, 0.3359], ["N", 1.0, 0.3333, 0.3359], ["H", 0.3333, 1.0, 0.3158], ["H", 0.1667, 0.1667, 0.3158], ["H", 0.3333, 0.5, 0.3158], ["H", 0.5, 0.8333, 0.3158], ["H", 0.6667, 0.6667, 0.3158], ["H", 0.6667, 0.1667, 0.3158], ["H", 0.8333, 0.5, 0.3158], ["H", 0.0, 0.8333, 0.3158], ["H", 1.0, 0.3333, 0.3158], ["Ga", 0.0088, 0.5095, 0.9983], ["Ga", 0.1747, 0.8406, 0.0014], ["Ga", 0.9827, 0.9819, 0.0039], ["Ga", 0.1666, 0.3403, 0.9997], ["Ga", 0.3421, 0.6716, 0.0005], ["Ga", 0.3351, 0.168, 1.0], ["Ga", 0.4963, 0.4949, 0.0004], ["Ga", 0.6875, 0.8372, 0.0013], ["Ga", 0.5038, 0.0051, 0.0007], ["Ga", 0.6733, 0.3383, 0.9963], ["Ga", 0.8347, 0.6843, 0.0005], ["Ga", 0.838, 0.1669, 0.998], ["N", 0.1749, 0.6738, 0.0127], ["N", 0.3387, 0.0056, 0.0141], ["N", 0.1596, 0.1632, 0.0099], ["N", 0.3343, 0.5001, 0.0133], ["N", 0.513, 0.8387, 0.011], ["N", 0.5039, 0.3324, 0.0126], ["N", 0.6598, 0.6597, 0.0137], ["N", 0.8346, 0.0071, 0.0158], ["N", 0.6731, 0.1732, 0.0111], ["N", 0.8389, 0.5108, 0.0093], ["N", 0.008, 0.832, 0.015], ["N", 0.9996, 0.3386, 0.012], ["Ga", 0.1672, 0.6672, 0.0511], ["Ga", 0.334, 0.0009, 0.0518], ["Ga", 0.1662, 0.1669, 0.0505], ["Ga", 0.3337, 0.4999, 0.0514], ["Ga", 0.502, 0.8342, 0.0506], ["Ga", 0.5014, 0.3332, 0.0508], ["Ga", 0.6651, 0.6651, 0.0518], ["Ga", 0.8327, 0.0016, 0.0529], ["Ga", 0.6683, 0.1684, 0.0501], ["Ga", 0.834, 0.5011, 0.0498], ["Ga", 0.0012, 0.8324, 0.0527], ["Ga", 0.9992, 0.3336, 0.0505], ["N", 0.0, 0.5, 0.0639], ["N", 0.1667, 0.8333, 0.0639], ["N", 0.0, 0.0, 0.0639], ["N", 0.1667, 0.3333, 0.0639], ["N", 0.3333, 0.6667, 0.0639], ["N", 0.3333, 0.1667, 0.0639], ["N", 0.5, 0.5, 0.0639], ["N", 0.6667, 0.8333, 0.0639], ["N", 0.5, 0.0, 0.0639], ["N", 0.6667, 0.3333, 0.0639], ["N", 0.8333, 0.6667, 0.0639], ["N", 0.8333, 0.1667, 0.0639], ["Ga", 0.0, 0.5, 0.1025], ["Ga", 0.1667, 0.8333, 0.1025], ["Ga", 0.0, 0.0, 0.1025], ["Ga", 0.1667, 0.3333, 0.1025], ["Ga", 0.3333, 0.6667, 0.1025], ["Ga", 0.3333, 0.1667, 0.1025], ["Ga", 0.5, 0.5, 0.1025], ["Ga", 0.6667, 0.8333, 0.1025], ["Ga", 0.5, 0.0, 0.1025], ["Ga", 0.6667, 0.3333, 0.1025], ["Ga", 0.8333, 0.6667, 0.1025], ["Ga", 0.8333, 0.1667, 0.1025], ["N", 0.1667, 0.6667, 0.1151], ["N", 0.3333, 1.0, 0.1151], ["N", 0.1667, 0.1667, 0.1151], ["N", 0.3333, 0.5, 0.1151], ["N", 0.5, 0.8333, 0.1151], ["N", 0.5, 0.3333, 0.1151], ["N", 0.6667, 0.6667, 0.1151], ["N", 0.8333, 1.0, 0.1151], ["N", 0.6667, 0.1667, 0.1151], ["N", 0.8333, 0.5, 0.1151], ["N", 0.0, 0.8333, 0.1151], ["N", 1.0, 0.3333, 0.1151], ["Ga", 0.1667, 0.6667, 0.1537], ["Ga", 0.3333, 1.0, 0.1537], ["Ga", 0.1667, 0.1667, 0.1537], ["Ga", 0.3333, 0.5, 0.1537], ["Ga", 0.5, 0.8333, 0.1537], ["Ga", 0.5, 0.3333, 0.1537], ["Ga", 0.6667, 0.6667, 0.1537], ["Ga", 0.8333, 1.0, 0.1537], ["Ga", 0.6667, 0.1667, 0.1537], ["Ga", 0.8333, 0.5, 0.1537], ["Ga", 0.0, 0.8333, 0.1537], ["Ga", 1.0, 0.3333, 0.1537], ["N", 0.0, 0.5, 0.1663], ["N", 0.1667, 0.8333, 0.1663], ["N", 0.0, 0.0, 0.1663], ["N", 0.1667, 0.3333, 0.1663], ["N", 0.3333, 0.6667, 0.1663], ["N", 0.3333, 0.1667, 0.1663], ["N", 0.5, 0.5, 0.1663], ["N", 0.6667, 0.8333, 0.1663], ["N", 0.5, 0.0, 0.1663], ["N", 0.6667, 0.3333, 0.1663], ["N", 0.8333, 0.6667, 0.1663], ["N", 0.8333, 0.1667, 0.1663], ["Ga", 0.0, 0.5, 0.2049], ["Ga", 0.1667, 0.8333, 0.2049], ["Ga", 0.0, 0.0, 0.2049], ["Ga", 0.1667, 0.3333, 0.2049], ["Ga", 0.3333, 0.6667, 0.2049], ["Ga", 0.3333, 0.1667, 0.2049], ["Ga", 0.5, 0.5, 0.2049], ["Ga", 0.6667, 0.8333, 0.2049], ["Ga", 0.5, 0.0, 0.2049], ["Ga", 0.6667, 0.3333, 0.2049], ["Ga", 0.8333, 0.6667, 0.2049], ["Ga", 0.8333, 0.1667, 0.2049], ["N", 0.1667, 0.6667, 0.2176], ["N", 0.3333, 1.0, 0.2176], ["N", 0.1667, 0.1667, 0.2176], ["N", 0.3333, 0.5, 0.2176], ["N", 0.5, 0.8333, 0.2176], ["N", 0.5, 0.3333, 0.2176], ["N", 0.6667, 0.6667, 0.2176], ["N", 0.8333, 1.0, 0.2176], ["N", 0.6667, 0.1667, 0.2176], ["N", 0.8333, 0.5, 0.2176], ["N", 0.0, 0.8333, 0.2176], ["N", 1.0, 0.3333, 0.2176], ["H", 0.3333, 1.0, 0.2377], ["H", 0.1667, 0.1667, 0.2377], ["H", 0.3333, 0.5, 0.2377], ["H", 0.5, 0.8333, 0.2377], ["H", 0.6667, 0.6667, 0.2377], ["H", 0.6667, 0.1667, 0.2377], ["H", 0.8333, 0.5, 0.2377], ["H", 0.0, 0.8333, 0.2377], ["H", 1.0, 0.3333, 0.2377], ["Si", 0.7621, 0.2774, 0.7604], ["Ba", 0.0644, 0.1097, 0.9456], ["O", 0.3081, 0.9477, 0.754], ["O", 0.1833, 0.8604, 0.5885], ["N", 0.8213, 0.8506, 0.5796], ["O", 0.7663, 0.1777, 0.7381], ["Si", 0.6072, 0.4304, 0.7656], ["O", 0.2039, 0.5418, 0.9213], ["O", 0.9939, 0.7146, 0.7455], ["O", 0.2535, 0.8994, 0.8507], ["O", 0.6513, 0.3281, 0.7495], ["N", 0.6505, 0.339, 0.9591], ["Si", 0.1206, 0.2455, 0.8697], ["Ba", 0.4755, 0.4943, 0.8396], ["Si", 0.1586, 0.731, 0.8499], ["N", 0.1697, 0.6511, 0.878], ["O", 0.9544, 0.9207, 0.8626], ["O", 0.8066, 0.5235, 0.9156], ["Ba", 0.9029, 0.4173, 0.8728], ["Ba", 0.5356, 0.636, 0.7147], ["O", 0.2651, 0.2501, 0.8624], ["Ba", 0.4895, 0.3095, 0.6287], ["N", 0.8663, 0.8107, 0.8152], ["Si", 0.2475, 0.5634, 0.8892], ["O", 0.1132, 0.6104, 0.7003], ["O", 0.7647, 0.9517, 0.8901], ["Ba", 0.953, 0.8735, 0.6208], ["Si", 0.2077, 0.0123, 0.7567], ["Ba", 0.1789, 0.6508, 0.7528], ["N", 0.3043, 0.8431, 0.6754], ["Si", 0.7871, 0.9501, 0.6754], ["O", 0.3108, 0.3605, 0.8034], ["Ba", 0.5182, 0.0221, 0.717], ["O", 0.3723, 0.7439, 0.7196], ["O", 0.73, 0.6635, 0.86], ["O", 0.8536, 0.849, 0.7602], ["O", 0.8053, 0.3642, 0.8276], ["O", 0.2802, 0.1726, 0.7695], ["O", 0.6817, 0.1918, 0.7886], ["Si", 0.4186, 0.9554, 0.653], ["O", 0.5285, 0.1911, 0.8327], ["N", 0.4698, 0.4407, 0.7564], ["O", 0.5261, 0.3551, 0.9202], ["O", 0.9006, 0.1698, 0.587], ["Ba", 0.1618, 0.3288, 0.6039], ["O", 0.0801, 0.1304, 0.639], ["O", 0.681, 0.9137, 0.699], ["O", 0.3343, 0.653, 0.9648], ["O", 0.8392, 0.8374, 0.9781], ["O", 0.3234, 0.5916, 0.6783], ["Ba", 0.987, 0.1404, 0.7347], ["Ba", 0.0628, 0.3511, 0.8037], ["O", 0.1524, 0.6457, 0.8232], ["Ba", 0.2546, 0.0945, 0.8196], ["O", 0.9792, 0.4841, 0.59], ["O", 0.6218, 0.3945, 0.7977], ["Ba", 0.9125, 0.3842, 0.6794], ["Ba", 0.6469, 0.6544, 0.9084], ["Si", 0.8807, 0.7684, 0.8466], ["O", 0.1462, 0.397, 0.8798], ["O", 0.9317, 0.8797, 0.9151], ["Si", 0.9364, 0.9142, 0.7884], ["Si", 0.2323, 0.4314, 0.6648], ["O", 0.3552, 0.423, 0.6486], ["Ba", 0.658, 0.0328, 0.93], ["O", 0.055, 0.5325, 0.9625], ["Si", 0.3239, 0.0001, 0.5988], ["N", 0.1228, 0.2965, 0.685], ["Ba", 0.176, 0.6748, 0.6237], ["Ba", 0.7775, 0.999, 0.8323], ["O", 0.1714, 0.3716, 0.9631], ["Ba", 0.412, 0.1205, 0.8799], ["Si", 0.6903, 0.3714, 0.9256], ["O", 0.834, 0.4508, 0.6348], ["O", 0.8445, 0.1203, 0.964], ["Si", 0.8367, 0.4727, 0.6032], ["O", 0.8398, 0.6175, 0.5951], ["O", 0.3133, 0.1373, 0.5901], ["O", 0.8553, 0.1196, 0.6637], ["O", 0.9462, 0.0644, 0.7923], ["O", 0.1839, 0.8911, 0.9659], ["O", 0.4878, 0.4659, 0.9641], ["O", 0.131, 0.016, 0.7303], ["Ba", 0.0629, 0.8339, 0.6969], ["O", 0.9149, 0.4042, 0.7684], ["O", 0.3182, 0.9917, 0.6311], ["Si", 0.8489, 0.7145, 0.7441], ["O", 0.188, 0.3591, 0.7595], ["O", 0.1244, 0.4451, 0.6442], ["O", 0.742, 0.587, 0.7634], ["O", 0.6944, 0.3368, 0.591], ["O", 0.5358, 0.1099, 0.6629], ["O", 0.9559, 0.0009, 0.6845], ["Si", 0.3149, 0.3401, 0.7709], ["Si", 0.6557, 0.2789, 0.8127], ["N", 0.3494, 0.1719, 0.9616], ["O", 0.0436, 0.1325, 0.8948], ["Si", 0.335, 0.0114, 0.9529], ["O", 0.312, 0.6271, 0.5911], ["O", 0.465, 0.9965, 0.965], ["O", 0.9838, 0.6996, 0.8514], ["O", 0.7482, 0.8439, 0.6511], ["O", 0.3262, 0.9836, 0.9219], ["O", 0.4705, 0.0171, 0.5883], ["Si", 0.9169, 0.9651, 0.8909], ["Ba", 0.7107, 0.1128, 0.6193], ["O", 0.4702, 0.4625, 0.5916], ["Si", 0.4914, 0.3303, 0.9527], ["Si", 0.0269, 0.1525, 0.667], ["Ba", 0.5231, 0.6767, 0.6223], ["O", 0.4794, 0.8785, 0.6346], ["O", 0.7944, 0.705, 0.7146], ["Si", 0.279, 0.7012, 0.6925], ["Si", 0.1926, 0.5226, 0.9528], ["Ba", 0.0714, 0.7315, 0.9206], ["O", 0.4077, 0.6054, 0.8838], ["Ba", 0.925, 0.6041, 0.7992], ["O", 0.093, 0.9306, 0.7823], ["O", 0.0021, 0.2028, 0.8474], ["O", 0.6909, 0.2508, 0.9075]]}, "definitions": "The barrier for holes is the channel's valence edge less the insulator's, and that for electrons is the insulator's conduction edge less the channel's. By our own rule, the glass's valence edge passes over one filled level for every 20 anions, which in oxides usually puts it 0.2 to 0.7 eV under the highest, and with nitrogen can put it further. Its conduction edge passes over up to as many empty levels that are spread over fewer than ten atoms.", "run_times": ["r²SCAN and HSE06 on the channel's crystal (4 atoms): 11 s on 16 vCPUs (Intel Xeon).", "melt, quench and vibrations of the glass with PET-MAD, 6 runs (102 atoms): 1,307 to 1,697 s each on 4 vCPUs (AMD EPYC).", "r²SCAN relaxation of the glass in the DFT code, 6 runs (102 atoms): 195 to 742 s each on 16 vCPUs (Intel Xeon).", "levels of the glass in the DFT code, once with HSE06 and twice with dielectric-dependent PBE0, 6 runs (102 atoms): 338 to 494 s each on 16 vCPUs (Intel Xeon).", "melt and quench of the insulator on the channel with PET-MAD, 10 runs (288 atoms): 1,045 to 1,647 s each on 16 vCPUs (AMD EPYC).", "r²SCAN relaxation of the stack in the DFT code, 10 runs (378 atoms): 562 to 1,182 s each on 16 vCPUs (AMD EPYC, Intel Xeon)."]}